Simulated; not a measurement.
{"formula": "TaRuRhPt", "space_group": "Pmmm", "property": "electric field gradients and quadrupole couplings", "method": {"name": "r²SCAN", "program": "dft", "known_error": "These runs use's own PAW data, which differ from the ground state's."}, "notes": ["The gradients are for atoms at rest. Vzz is the tensor's principal value of largest size. A coupling is the size of eQVzz/h, for the isotope's tabulated quadrupole moment Q (Stone, IAEA, INDC(NDS)-0833, 2021).", "Spin–orbit coupling is left out, which can move the gradients at and beside Ta and Pt. In our tests it moved some heavy elements' by next to nothing, and Bi's in Bi₂Se₃ by over half.", "We haven't compared a gradient at Pt with measurement, so the known error doesn't cover it."], "caution": "Some of these results are doubtful; see the notes after them.", "values": {"sites": {"Ta": {"Vzz_1e21_V_per_m2": -1.37, "asymmetry": 0.63, "isotope": "181Ta", "quadrupole_coupling_size_MHz": 105, "highest_NQR_line_MHz": 21.6}, "Ru": {"Vzz_1e21_V_per_m2": -3.58, "asymmetry": 0.02, "isotope": "101Ru", "quadrupole_coupling_size_MHz": 39.8, "highest_NQR_line_MHz": 11.9}, "Rh": {"Vzz_1e21_V_per_m2": 2.67, "asymmetry": 0.27}, "Pt": {"Vzz_1e21_V_per_m2": 4.98, "asymmetry": 0.07, "Vzz_axis": "along b"}}}, "structure": {"cell": {"a": 3.814, "b": 3.881, "c": 3.983}, "sites": [["Ta", "1a", 0, 0, 0], ["Ru", "1f", 0.5, 0.5, 0], ["Rh", "1d", 0.5, 0, 0.5], ["Pt", "1g", 0, 0.5, 0.5]], "relaxed_in": "r²SCAN", "starting_structure": "a calculated one from the Alexandria database"}, "ground_state": {"method": "r²SCAN", "program": "dft", "energy_above_hull_meV_per_atom": 0, "magnetic_order": "none"}, "notes_on_the_results": {"notes": ["By Löwdin's projections in the DFT code, Pt's d orbitals hold 8.78 electrons, and dxy + dx²−y² − (dxz + dyz)/2 − dz² is 0.00, with z along the axis of Vzz. These counts move charge from anions to cations, so they compare only between sites with like neighbours, and to about 0.03 electron. A positive imbalance makes Vzz more positive, but uneven p orbitals, which aren't counted, often outweigh it.", "The gradient at Pt is what is left of large parts that cancel.", "At Ta, Ru and Rh, a coarser mesh of k-points may change the gradient by up to a quarter, or by 0.04 × 10²¹ V/m² where it is small."]}, "run_times": {"this_property": ["r²SCAN single point with electric field gradients (4 atoms, 16,758 k-points): 7.7 min on 4 vCPUs (Intel Xeon).", "r²SCAN single point with electric field gradients on a coarser k-mesh as a check (4 atoms, 6,656 k-points): 48 s on 4 vCPUs (Intel Xeon).", "r²SCAN single point (4 atoms, 3,456 k-points): 37 s on 4 vCPUs (AMD EPYC).", "Together these used 36 vCPU-minutes."]}}